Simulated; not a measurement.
{"series": "on hydroxylated monoclinic ZrO₂(-111), with 4.5 bridging OH per nm²: first ZrL₄ binds at O–H and loses L as HL; and in this step O₃ enters a C–H bond of the grafted group's L", "what_changes": "the ligand L", "about": "These values are gathered from the members' own records, and the series may have further members that aren't given here. A pair of members is compared in the methods that have both. The methods disagree on it if two put it in opposite orders, each by more than any stated margin, and it's otherwise too close to tell if one is within that margin. Signs are counted likewise. A percentage is null where the mean size is within the margin. Agreement between methods doesn't show that they're right.", "quantities": [{"quantity": "the saddle's energy from the gas, in eV", "methods_and_checks": ["Plane-wave PAW DFT on slabs in the DFT code, with no zero-point terms. A learned potential proposed the structures, r²SCAN+rVV10 converged them, and any other method is a single point on those. This sort of step hasn't been checked against measurements. Where 17 of our saddles' energies from the gas were set against experiments, mostly for small molecules on silicon and metals, r²SCAN+rVV10 was off by 0.38 eV on average (70% of their mean size), and too low in 16. On the same structures the error was 0.30 eV (55%) in rev-vdW-DF2, 0.28 eV (51%) in RPBE. RPBE has no dispersion term, so can put a state that dispersion binds, as it does a large adsorbed molecule, far too high. The methods' agreement is therefore also counted without it."], "members": [{"member": "NEtMe", "note": "Its own record lists a doubt.", "r²SCAN+rVV10": -0.53, "HSE06-D3(BJ)": -0.18, "rev-vdW-DF2": -0.52, "RPBE": -0.14}, {"member": "NMe₂", "note": "Its own record lists a doubt.", "r²SCAN+rVV10": -0.48, "HSE06-D3(BJ)": -0.19, "rev-vdW-DF2": -0.46, "RPBE": -0.11, "ωB97M-V": 0.12}], "agreement": {"margin": 0.03, "all methods but RPBE": {"on_each_member's_sign": {"agree": 1, "disagree": 1}, "on_each_pair's_order": {"agree": 0, "disagree": 0, "too_close_to_tell": 1}}, "all methods": {"on_each_member's_sign": {"agree": 1, "disagree": 1}, "on_each_pair's_order": {"agree": 0, "disagree": 0, "too_close_to_tell": 1}}, "HSE06-D3(BJ) against r²SCAN+rVV10": {"on_each_member's_sign": {"agree": 2, "disagree": 0}, "on_each_pair's_order": {"agree": 0, "disagree": 0, "too_close_to_tell": 1}, "mean_difference": 0.32, "mean_absolute_difference_as_percent_of_the_mean_size": 63.4, "mean_absolute_difference_in_changes_between_members_as_percent_of_their_mean_size": 120.0}, "rev-vdW-DF2 against r²SCAN+rVV10": {"on_each_member's_sign": {"agree": 2, "disagree": 0}, "on_each_pair's_order": {"agree": 1, "disagree": 0}, "mean_difference": 0.015, "mean_absolute_difference_as_percent_of_the_mean_size": 3.0, "mean_absolute_difference_in_changes_between_members_as_percent_of_their_mean_size": 20.0}, "RPBE against r²SCAN+rVV10": {"on_each_member's_sign": {"agree": 2, "disagree": 0}, "on_each_pair's_order": {"agree": 0, "disagree": 0, "too_close_to_tell": 1}, "mean_difference": 0.38, "mean_absolute_difference_as_percent_of_the_mean_size": 75.2, "mean_absolute_difference_in_changes_between_members_as_percent_of_their_mean_size": 40.0}}}, {"quantity": "the reaction energy, in eV", "methods_and_checks": ["Plane-wave PAW DFT on slabs in the DFT code, with no zero-point terms. A learned potential proposed the structures, r²SCAN+rVV10 converged them, and any other method is a single point on those. This sort of step hasn't been checked against measurements. Where 17 of our saddles' energies from the gas were set against experiments, mostly for small molecules on silicon and metals, r²SCAN+rVV10 was off by 0.38 eV on average (70% of their mean size), and too low in 16. On the same structures the error was 0.30 eV (55%) in rev-vdW-DF2, 0.28 eV (51%) in RPBE. RPBE has no dispersion term, so can put a state that dispersion binds, as it does a large adsorbed molecule, far too high. The methods' agreement is therefore also counted without it."], "members": [{"member": "NEtMe", "note": "Its own record lists a doubt.", "r²SCAN+rVV10": -2.96, "HSE06-D3(BJ)": -2.85, "rev-vdW-DF2": -2.59, "RPBE": -1.67}, {"member": "NMe₂", "note": "Its own record lists a doubt. In RPBE another of its products lies lower.", "r²SCAN+rVV10": -2.66, "HSE06-D3(BJ)": -2.56, "rev-vdW-DF2": -2.31, "RPBE": -1.38, "ωB97M-V": -2.85}], "agreement": {"margin": 0.03, "all methods but RPBE": {"on_each_member's_sign": {"agree": 2, "disagree": 0}, "on_each_pair's_order": {"agree": 1, "disagree": 0}}, "all methods": {"on_each_member's_sign": {"agree": 2, "disagree": 0}, "on_each_pair's_order": {"agree": 1, "disagree": 0}}, "HSE06-D3(BJ) against r²SCAN+rVV10": {"on_each_member's_sign": {"agree": 2, "disagree": 0}, "on_each_pair's_order": {"agree": 1, "disagree": 0}, "mean_difference": 0.105, "mean_absolute_difference_as_percent_of_the_mean_size": 3.7, "mean_absolute_difference_in_changes_between_members_as_percent_of_their_mean_size": 3.3}, "rev-vdW-DF2 against r²SCAN+rVV10": {"on_each_member's_sign": {"agree": 2, "disagree": 0}, "on_each_pair's_order": {"agree": 1, "disagree": 0}, "mean_difference": 0.36, "mean_absolute_difference_as_percent_of_the_mean_size": 12.8, "mean_absolute_difference_in_changes_between_members_as_percent_of_their_mean_size": 6.7}, "RPBE against r²SCAN+rVV10": {"on_each_member's_sign": {"agree": 2, "disagree": 0}, "on_each_pair's_order": {"agree": 1, "disagree": 0}, "mean_difference": 1.29, "mean_absolute_difference_as_percent_of_the_mean_size": 45.7, "mean_absolute_difference_in_changes_between_members_as_percent_of_their_mean_size": 3.3}}}]}